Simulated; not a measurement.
{"formula": "SrCaMgZn", "space_group": "P4mm", "property": "plasma frequency and Fermi velocity", "method": {"name": "r²SCAN", "program": "The DFT code and BoltzTraP2 26.3.1", "known_error": "In our tests on 28 metals, its plasma frequencies missed the measured ones by 13% in the median and were mostly too high, most of all in the magnets Fe and FeSn, at 1.7 and 2.6 times the measured."}, "notes": ["BoltzTraP2 interpolated the bands from 405 irreducible k-points. The sums over the Fermi surface are at 300 K, without spin–orbit coupling. The plasma frequency is Drude's, unscreened. All electrons are taken to have one mean free path λ, which isn't calculated. Correlations that make electrons heavier are left out."], "values": {"plasma_frequency_eV": 4.43, "rms_fermi_velocity_1e5_m_per_s": 5.41, "resistivity_times_mean_free_path_1e-16_ohm_m2": 15.2, "lowest_plasma_frequency_eV": 4.04, "highest_plasma_frequency_eV": 4.61, "resistivity_times_mean_free_path_along_best_axis_1e-16_ohm_m2": 14.9, "resistivity_times_mean_free_path_along_worst_axis_1e-16_ohm_m2": 15.8}, "structure": {"cell": {"a": 3.852, "c": 8.141}, "sites": [["Sr", "1a", 0, 0, 0], ["Ca", "1a", 0, 0, 0.4464], ["Mg", "1b", 0.5, 0.5, 0.7025], ["Zn", "1b", 0.5, 0.5, 0.247]], "relaxed_in": "r²SCAN", "starting_structure": "a calculated one from the Alexandria database"}, "ground_state": {"method": "r²SCAN", "program": "dft", "energy_above_hull_meV_per_atom": 44, "magnetic_order": "none"}, "notes_on_the_results": {"notes": ["The plasma frequency is 4.61 eV in the ab plane and 4.04 along c, with a root mean square of 4.43. On their own k-mesh, these sums have 0.77 states per eV and atom at the Fermi level.", "The resistivity times λ is 14.9 × 10⁻¹⁶ Ω m² in the ab plane and 15.8 along c, with a harmonic mean of 15.2."]}, "run_times": {"this_property": ["r²SCAN single point with band energies, 5 runs (4 atoms, 384 k-points): from 13 s (bands at 72 k-points) to 21 s (bands at 320 k-points) on 4 vCPUs (AMD EPYC), summing to 84 s.", "BoltzTraP2, band interpolation and Boltzmann transport, 3 runs (4 atoms, 4 bands): from 10 s (405 irreducible k-points) to 12 s (168 irreducible k-points) on 4 vCPUs (AMD EPYC), summing to 33 s.", "Together these used 7.8 vCPU-minutes."]}}